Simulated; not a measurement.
{"formula": "AgInGeS3", "space_group": "Cmcm", "property": "band gap", "method": {"name": "HSE06, without phonons or spin–orbit coupling, but for the values that name the coupling", "program": "dft", "known_error": "In our tests on 80 compounds of Cu or Ag, HSE06 missed the measured gap by 0.35 eV on average, and was usually too narrow."}, "notes": ["HSE06's band edges were sought on its k-mesh, at points where the ground state's bands lie at or near their edges, and where its own levels pointed to a narrower gap. So a place that symmetry doesn't fix is usually taken from those bands, and is only rough.", "Coordinates of k are in the reciprocal axes of the conventional cell."], "structure": {"cell": {"a": 3.696, "b": 13.785, "c": 10.234}, "sites": [["Ag", "4c", 0, 0.3324, 0.25], ["In", "4a", 0, 0, 0], ["Ge", "4c", 0, 0.6694, 0.25], ["S", "4c", 0, 0.0527, 0.25], ["S", "8f", 0, 0.3693, 0.0187]], "relaxed_in": "r²SCAN", "starting_structure": "a calculated one from the Open Quantum Materials Database"}, "values": {"band_gap_eV": 1.65, "gap_type": "indirect", "valence_top_at": "near k = (0, 0, 0.33)", "conduction_bottom_at": "near k = (0, 0.67, 0)", "least_direct_gap_eV": 1.76, "least_direct_gap_at": "near k = (0, 0, 0.12)", "band_gap_with_spin_orbit_eV": 1.64}, "ground_state": {"method": "r²SCAN", "program": "dft", "energy_above_hull_meV_per_atom": 97, "band_gap_eV": 1.22, "magnetic_order": "none"}, "notes_on_the_results": {"notes": ["The gap with spin–orbit coupling is HSE06's, less the 0.01 eV that the coupling takes from the gap in r²SCAN on this structure."]}, "run_times": {"this_property": ["HSE06 single point with band energies (12 atoms, 81 k-points, bands at 9 k-points): 30 s on 16 vCPUs (AMD EPYC).", "r²SCAN+SOC single point with band energies (12 atoms, 48 k-points, with a search for the band edges over many further k-points): 22 s on 16 vCPUs (Intel Xeon).", "Together these used 14 vCPU-minutes.", "Of these, the runs added for a study of the band edges with spin–orbit coupling (methods run: r²SCAN+SOC) used 5.9 vCPU-minutes.", "A calculation may also rest on runs that weren't added for it."]}}